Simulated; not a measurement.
{"formula": "C14H19CrNO2S2", "space_group": "P-1", "property": "spin–orbit splittings at the band edges", "method": {"name": "r²SCAN with spin–orbit coupling", "program": "dft", "known_error": "In our tests on 11 semiconductors with no atom heavier than tellurium, r²SCAN's split-off energies were typically 5% under the measured ones (in Carrier and Wei, arXiv:cond-mat/0403409), while its gaps are usually too narrow, and its spin splittings have had only one test against measurement (Sakano et al., arXiv:1205.3005)."}, "notes": ["The bands, and so the gap, were made self-consistent with spin–orbit coupling, with no atom moved.", "The crystal has an inversion, which with time reversal keeps every level twofold, so no band's spins are split.", "Coordinates of k are in the reciprocal axes of the conventional cell.", "The remaining notes are on the crystal's structure and ground state.", "In a crystal of molecules, the gap in r²SCAN+rVV10 was typically 35 to 45% narrower than by G₀W₀ in our tests."], "structure": {"cell": {"a": 7.601, "b": 9.873, "c": 10.007, "alpha": 79.55, "beta": 82.88, "gamma": 82.6}, "sites": [["N", "2i", 0.124, 0.2505, 0.146], ["H", "2i", 0.0203, 0.0715, 0.1321], ["H", "2i", 0.039, 0.4862, 0.8739], ["H", "2i", 0.0648, 0.8421, 0.5871], ["H", "2i", 0.0427, 0.3308, 0.3208], ["H", "2i", 0.0859, 1.0007, 0.6375], ["H", "2i", 0.0812, 0.5699, 0.2417], ["H", "2i", 0.1278, 0.0482, 0.3655], ["H", "2i", 0.1901, 0.5369, 0.0824], ["H", "2i", 0.2011, 0.7311, 0.9435], ["H", "2i", 0.2357, 0.6893, 0.7767], ["H", "2i", 0.2484, 0.6796, 0.3554], ["H", "2i", 0.2964, 0.8473, 0.8067], ["H", "2i", 0.2766, 0.8435, 0.1086], ["H", "2i", 0.3227, 0.4014, 0.3617], ["H", "2i", 0.3545, 0.227, 0.3356], ["H", "2i", 0.4285, 0.3603, 0.2043], ["H", "2i", 0.4282, 0.7793, 0.522], ["H", "2i", 0.4283, -0.0058, 0.6217], ["H", "2i", 0.4753, 0.0433, 0.1223], ["Cr", "2i", 0.3934, 0.2426, 0.7424], ["C", "2i", 0.0078, 0.9125, 0.6575], ["C", "2i", 0.0136, 0.8461, 0.8066], ["C", "2i", 0.0906, 0.5024, 0.1654], ["C", "2i", 0.141, 0.3539, 0.2334], ["C", "2i", 0.1974, 0.7735, 0.8353], ["C", "2i", 0.2055, 0.2595, 0.644], ["C", "2i", 0.2121, 0.2486, 0.0227], ["C", "2i", 0.3235, 0.3341, 0.2863], ["C", "2i", 0.3209, 0.7691, 0.3274], ["C", "2i", 0.3339, 0.8566, 0.1983], ["C", "2i", 0.3625, 0.4234, 0.6645], ["C", "2i", 0.4157, 0.8228, 0.4163], ["C", "2i", 0.4388, 0.9624, 0.2055], ["C", "2i", 0.4911, 0.9418, 0.3401], ["O", "2i", 0.0872, 0.2759, 0.5774], ["O", "2i", 0.3348, 0.5371, 0.6092], ["S", "2i", 0.1722, 0.1446, 0.9121], ["S", "2i", 0.3772, 0.3473, 0.9442]], "relaxed_in": "r²SCAN+rVV10", "starting_structure": "a measured one from the Crystallography Open Database"}, "values": {"r²SCAN_gap_without_the_coupling_eV": 2.35, "r²SCAN_gap_with_the_coupling_eV": 2.35, "valence_top_at": "near k = (0.1, −0.31, 0.27)", "conduction_bottom_at": "zone-boundary point k = (0, 0, 0.5)", "valence_spin_splitting_meV": 0, "valence_spin_splitting_coefficient_α_eV_Å": 0, "conduction_spin_splitting_meV": 0, "conduction_spin_splitting_coefficient_α_eV_Å": 0}, "ground_state": {"method": "r²SCAN+rVV10", "program": "dft", "energy_above_hull_meV_per_atom": 192, "magnetic_order": "none"}, "notes_on_the_results": {"notes": ["Without the coupling, neither edge is a threefold level that lies clear of the other bands, so no split-off energy is given.", "The remaining notes are on the crystal's structure and ground state.", "Its volume ends 5% smaller than in the measured structure from which it began. The calculation leaves out thermal and zero-point expansion."]}, "run_times": {"this_property": ["r²SCAN single point, 2 runs (78 atoms): 12 s (12 k-points) and 81 s (60 k-points) on 16 vCPUs (Intel Xeon).", "r²SCAN single point with band energies, 2 runs (78 atoms, 12 k-points): 37 s (bands at 65 k-points) and 47 s (bands at 15 k-points) on 16 vCPUs (Intel Xeon).", "r²SCAN+SOC single point with band energies (78 atoms, 12 k-points, with a search for the band edges over many further k-points): 62 s on 16 vCPUs (Intel Xeon).", "Together these used 64 vCPU-minutes."]}}